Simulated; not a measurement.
{"formula": "TlCe(CO3)2", "space_group": "C2/c", "property": "effective masses", "method": {"name": "r²SCAN+U without spin–orbit coupling or phonons, as the bare bands' conductivity masses, averaged over each edge's carriers at 300 K", "program": "The DFT code and BoltzTraP2 26.3.1"}, "notes": ["A carrier's mass is the harmonic mean over directions.", "The distance to the next band is the least at one k-point, among the states within 0.1 eV of the edge.", "A density-of-states mass is that of one band with both spins which would hold as many carriers.", "Spin–orbit coupling on its heavy atoms can change the masses markedly.", "The moments are held in their order, which a real crystal may have lost at 300 K. Another order, even of nearly the same energy, can halve or double a heavy mass.", "Values are capped at 50 mₑ. A heavier mass is only rough, and the interpolation's noise can make it far too light.", "These masses can depend strongly on the U, and with the same U two codes differed by a quarter in one of our tests. Real carriers in such a crystal may hop as small polarons, which are left out.", "Coordinates of k are in the reciprocal axes of the conventional cell.", "The remaining notes are on the crystal's structure and ground state.", "In our tests on UO₂, CeO₂ and CeF₃, the gap in r²SCAN+U was about 1 to 3 eV too narrow (against the measured gaps in Chen and Kaltsoyannis, J. Phys. Chem. C 126, 11426, 2022; Lukens et al., Chemical Science, 2023; and Itoh et al., Journal of Luminescence, 2009).", "r²SCAN+U can choose the wrong magnetic order, or give one to a crystal that really has none."], "caution": "Some of these results are doubtful; see the notes after them.", "values": {"electron_mass_mₑ": 38, "electron_masses_by_direction_mₑ": {"at 11° from the normal to the bc plane": 26, "along b": 34, "at 11° from c": "over 50"}, "electron_density_of_states_mass_mₑ": 16, "effective_density_of_conduction_states_at_300_K_per_cm3": 1.6e+21, "conduction_bottom_at": "near k = (0.16, 0, −0.26)", "distance_to_the_next_conduction_band_of_its_spin_eV": 0.0, "distance_to_the_conduction_bottom_of_the_other_spin_eV": 0.72, "hole_mass_mₑ": "over 50", "hole_masses_by_direction_mₑ": {"along c": "over 50", "normal to the bc plane": "over 50", "along b": "over 50"}, "hole_density_of_states_mass_mₑ": 31, "effective_density_of_valence_states_at_300_K_per_cm3": 4.3e+21, "valence_top_at": "zone-boundary point k = (0.5, 0.5, 0)", "distance_to_the_next_valence_band_of_its_spin_eV": 0.0, "distance_to_the_valence_top_of_the_other_spin_eV": 2.06}, "structure": {"cell": {"a": 8.986, "b": 9.786, "c": 7.208, "beta": 111.88}, "sites": [["Tl", "4e", 0, 0.1174, 0.25], ["Ce", "4e", 0, 0.6068, 0.25], ["C", "8f", 0.2314, 0.3835, 0.2609], ["O", "8f", 0.0915, 0.3851, 0.1153], ["O", "8f", 0.1716, 0.2146, 0.7192], ["O", "8f", 0.2356, 0.0158, 0.6161]], "relaxed_in": "r²SCAN+U (U = 1 eV on Ce)", "starting_structure": "a calculated one from the Alexandria database"}, "ground_state": {"method": "r²SCAN+U", "program": "dft", "energy_above_hull_meV_per_atom": 0, "magnetic_order": "ferromagnetic", "kind_of_order_is_decided_in_this_method": false}, "notes_on_the_results": {"notes": ["Electrons, whose edge lies at a point near k = (0.16, 0, −0.26): 26.2 mₑ at 11° from the normal to the bc plane, 34.3 along b and 94 at 11° from c, with a harmonic mean of 38.5. Their density-of-states mass, that of one band with both spins which would hold as many carriers as all their valleys do, is 15.7 mₑ. At the edge's own wavevector, the next band of its spin lies 0.03 eV higher. Among the states within 0.1 eV of the edge, that vertical distance falls to zero. The other spin's edge lies about 0.72 eV higher.", "The valence band comes within 0.02 eV of its top at a point near k = (0.16, 0, −0.26) too.", "Holes, whose edge lies at the zone-boundary point k = (0.5, 0.5, 0): 270 mₑ along c, 3800 normal to the bc plane and 4600 along b, with a harmonic mean of 710. Their band comes within 0.02 eV of that edge at a point near k = (0.16, 0, −0.26), where the gap counts as direct. Their density-of-states mass, that of one band with both spins which would hold as many carriers as all their valleys do, is 30.8 mₑ. At the edge's own wavevector, the next band of its spin lies 0.02 eV lower. Among the states within 0.1 eV of the edge, that vertical distance falls to zero. The other spin's edge lies about 2.06 eV lower.", "HSE06 puts the conduction bottom at zone-boundary point k = (0, 1, 0), so the electrons' masses may differ from these.", "HSE06 puts the valence top at zone-boundary point k = (0, 1, 0), so the holes' masses may differ from these.", "The gap of these bands, 2.04 eV, is well under HSE06's, 4.45, so their edges may be other states than the real ones, or have other shapes.", "The conduction band may be cerium's 4f, which r²SCAN misplaces.", "A check of the slopes at some points suggests that the interpolation makes the holes about 9% too heavy.", "The remaining notes are on the crystal's structure and ground state.", "The magnetic order is undecided, since the lowest states are too close to rank with confidence."], "on_the_method": {"known_error": "We have no test on magnets or on bands as narrow as its electrons' and holes', whose masses depend strongly on the functional and the U, and whose real carriers often hop as small polarons."}}, "run_times": {"this_property": ["r²SCAN+U single point with band energies, 5 runs (20 atoms, 144 k-points, spin-polarised): from 27 s (bands at 36 k-points) to 1.7 min (bands at 320 k-points) on 16 vCPUs (Intel Xeon), summing to 5.1 min.", "BoltzTraP2, band interpolation and Boltzmann transport (20 atoms, 8 bands, 57 irreducible k-points): 4 s on 4 vCPUs (AMD EPYC).", "Together these used 82 vCPU-minutes."]}}